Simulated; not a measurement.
{"formula": "Sc4Cu3Ag", "space_group": "P4/mmm", "property": "surface energy and work function", "of": {"face": "(1 0 1)", "terminations": ["Cu, with Cu at 0.77 Å beneath it as cut", "Sc, with Sc at 0.76 Å beneath it as cut"]}, "method": {"name": "r²SCAN on a slab", "program": "dft", "known_error": "In our r²SCAN tests, work functions were 0.2 eV too low on average and up to 0.7 (37 faces of 16 crystals), and five elements' mean surface energies within 21% of measurement; compounds' are untested."}, "notes": ["The surface stress is rough: in our test on one face of a metal, it went from 0.8 to 1.9 N/m with the mesh and the thickness.", "The cut isn't flat, but goes round some atoms.", "The cut breaks 26.9 Sc–Cu (2.80 to 2.81 Å), 11.2 Sc–Sc (3.27 to 3.68 Å), 9.0 Sc–Ag (2.95 Å), 6.7 Cu–Cu (3.27 Å) and 2.2 Ag–Ag (3.27 Å) bonds per nm², for the two new faces together.", "The slab's two sides differ, so its energy and stress are their means, and any pair of numbers is in the order of the terminations.", "The slab is bare and stoichiometric. A learned potential (PET-OMat) chose its cut and starting positions, from which r²SCAN relaxed it, with its middle held. A reconstruction may have been missed, and no other thickness was tried."], "caution": "Some of these results are doubtful; see the notes after them.", "structure": {"cell": {"a": 3.266, "c": 13.267}, "sites": [["Sc", "2g", 0, 0, 0.1211], ["Sc", "2g", 0, 0, 0.3615], ["Cu", "1c", 0.5, 0.5, 0], ["Cu", "2h", 0.5, 0.5, 0.2421], ["Ag", "1d", 0.5, 0.5, 0.5]], "relaxed_in": "r²SCAN", "starting_structure": "a guess, made by putting other elements into another crystal's structure, and relaxing or resizing it with learned potentials", "slab": {"atoms": 32, "thickness_A": 12.7, "surface_cell": {"a": 3.27, "b": 13.66, "gamma": 90.0}}}, "values": {"mean_surface_energy_J_per_m2": 1.67, "work_function_eV": [4.0, 3.42], "mean_tensile_surface_stress_averaged_over_directions_N_per_m": 0.8, "outer_atoms_move_out_from_slab_middle_A": [{"Cu": -0.26}, {"Sc": -0.08}]}, "ground_state": {"method": "r²SCAN", "program": "dft", "energy_above_hull_meV_per_atom": 2, "magnetic_order": "none"}, "notes_on_the_results": {"notes": ["Another cut of this face, which the learned potential puts about as low or lower, wasn't calculated to the end or failed a check."]}, "run_times": {"this_property": ["The learned potential PET-OMat, first guess at the structure, which DFT may not use (8 atoms): 11 s on 4 vCPUs (AMD EPYC).", "The learned potential PET-OMat, screening and relaxations of candidate slabs, 3 runs (at most 112 atoms): from 92 s (1 face) to 5.0 min (15 faces) on 16 vCPUs (AMD EPYC), summing to 8.2 min.", "r²SCAN relaxation in a fixed cell (8 atoms, 144 k-points, cell with vacuum, 4 steps): 47 s on 4 vCPUs (Intel Xeon).", "r²SCAN relaxation in a fixed cell, 4 runs (cell with vacuum): from 39 s (32 atoms, 36 k-points, 5 steps) to 5.9 min (64 atoms, 24 k-points, 8 steps) on 16 vCPUs, summing to 11 min.", "r²SCAN single point, 4 runs (8 atoms): from 26 s (1,445 k-points) to 1.8 min (1,428 k-points) on 4 vCPUs (Intel Xeon), summing to 4.1 min.", "r²SCAN single point, 5 runs: from 25 s (16 atoms, 714 k-points) to 2.3 min (64 atoms, 34 k-points, cell with vacuum) on 16 vCPUs, summing to 7.2 min.", "Together these used 7.4 vCPU-hours.", "These runs were for 5 cuts of its faces together."]}}